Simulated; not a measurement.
{"formula": "Mg3Pt2Ga", "space_group": "Ibam", "property": "plasma frequency and Fermi velocity", "method": {"name": "r²SCAN", "program": "The DFT code and BoltzTraP2 26.3.1", "known_error": "In our tests on 28 metals, its plasma frequencies missed the measured ones by 13% in the median and were mostly too high, most of all in the magnets Fe and FeSn, at 1.7 and 2.6 times the measured."}, "notes": ["BoltzTraP2 interpolated the bands from 3263 irreducible k-points. The sums over the Fermi surface are at 300 K, without spin–orbit coupling. The plasma frequency is Drude's, unscreened. All electrons are taken to have one mean free path λ, which isn't calculated. Correlations that make electrons heavier are left out."], "structure": {"cell": {"a": 5.527, "b": 14.067, "c": 5.523}, "sites": [["Mg", "4a", 0, 0, 0.25], ["Mg", "8j", 0.2108, 0.1849, 0], ["Pt", "8j", 0.2232, 0.3779, 0], ["Ga", "4b", 0.5, 0, 0.25]], "relaxed_in": "r²SCAN", "starting_structure": "a calculated one from the Alexandria database"}, "values": {"plasma_frequency_eV": 5.46, "rms_fermi_velocity_1e5_m_per_s": 7.3, "resistivity_times_mean_free_path_1e-16_ohm_m2": 13.3, "lowest_plasma_frequency_eV": 4.95, "highest_plasma_frequency_eV": 5.83, "resistivity_times_mean_free_path_along_best_axis_1e-16_ohm_m2": 12.2, "resistivity_times_mean_free_path_along_worst_axis_1e-16_ohm_m2": 16.1}, "ground_state": {"method": "r²SCAN", "program": "dft", "energy_above_hull_meV_per_atom": 103, "magnetic_order": "none"}, "notes_on_the_results": {"notes": ["The plasma frequency is 5.83 eV along b, 5.56 along c and 4.95 along a, with a root mean square of 5.46. On their own k-mesh, these sums have 0.38 states per eV and atom at the Fermi level.", "The resistivity times λ is 12.2 × 10⁻¹⁶ Ω m² along c, 12.3 along b and 16.1 along a, with a harmonic mean of 13.3.", "The remaining notes are on the crystal's structure and ground state.", "Another structure of this formula, one built by analogy with a form of Mg₃Pt₂Al, in space group Fd-3m, lies 95 meV per atom below the crystal."]}, "run_times": {"this_property": ["r²SCAN single point with band energies, 11 runs (12 atoms, 200 k-points): from 12 s (bands at 162 k-points) to 54 s (bands at 320 k-points) on 16 vCPUs (Intel Xeon), summing to 6.0 min.", "BoltzTraP2, band interpolation and Boltzmann transport, 4 runs (12 atoms): from 9 s (5 bands, 77 irreducible k-points) to 12 s (6 bands, 1,105 irreducible k-points) on 4 vCPUs (Intel Xeon), summing to 40 s.", "BoltzTraP2, band interpolation and Boltzmann transport (12 atoms, 6 bands, 3,263 irreducible k-points): 36 s on 32 vCPUs (Intel Xeon).", "Together these used 2.0 vCPU-hours."]}}